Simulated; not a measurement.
{"formula": "SrSiF", "space_group": "R-3m", "property": "lattice thermal conductivity", "of": {"temperature_K": 600}, "method": {"name": "the phonons' Boltzmann equation with three-phonon, four-phonon and isotope scattering, and wave-like tunnelling between branches, on forces from r²SCAN", "program": "The DFT code, phono3py 4.13 and FourPhonon 1.3, with our own scripts for the force constants", "known_error": "In our test of r²SCAN near 300 K on 44 crystals that are bonded in three dimensions, it lay typically 13% above single crystals' measured values and 50% above polycrystals', and one in ten was off by a factor of 2."}, "notes": ["The crystal is taken as perfectly ordered, and any mixing of its elements on one kind of site, as in a solid solution, would usually lower the conductivity, and greatly if their masses differ widely.", "The conductivity is a mean over directions, for the perfect lattice as it is at 0 K, whether or not that survives to this temperature.", "The force constants were fitted to the forces in 124 randomly displaced supercells, with Born charges found by perturbation theory with r²SCAN.", "The strongest bonds set the cubic forces' share, which says little of a loosely held atom.", "The carriers' medians are weighted by the heat that each mode carries, and that of the free path needn't be the product of the other two. These medians follow whichever modes still carry the heat, so more scattering can raise them.", "Branches are counted from the lowest at each wavevector.", "The phonons' mesh has 2,025 wavevectors, and a listed mode's share of the heat is that of all its equivalent wavevectors together. The modes nearest Γ also stand for the longer waves that the mesh misses, so their shares, and those of the lowest frequencies, depend on the mesh.", "Tunnelling between branches is in the conductivity, and is left out of the shares of the heat and of the medians.", "Wavevectors q are in the reciprocal axes of the conventional cell.", "The remaining notes are on the crystal's structure and ground state.", "The gap in r²SCAN is typically 20 to 30% too narrow, by our tests."], "structure": {"cell": {"a": 3.979, "c": 27.157}, "sites": [["Sr", "6c", 0, 0, 0.2303], ["Si", "6c", 0, 0, 0.3509], ["F", "6c", 0, 0, 0.136]], "relaxed_in": "r²SCAN", "starting_structure": "a calculated one from the Alexandria database"}, "values": {"conductivity_W_per_m_K": 3.9, "conductivity_by_axis_W_per_m_K": {"a": 4.5, "b": 4.5, "c": 2.6}, "isotopically_pure_conductivity_W_per_m_K": 3.9, "conductivity_in_100_nm_grains_W_per_m_K": 2.8, "conductivity_by_axis_within_one_100_nm_grain_W_per_m_K": {"a": 3.3, "b": 3.3, "c": 1.6}, "frequency_below_which_heat_is_carried_in_100_nm_grains_cm-1": {"50%": 85, "90%": 196}, "percent_of_heat_by_the_lowest_three_branches_in_100_nm_grains": 62, "lattice_thermal_diffusivity_mm2_per_s": 2.0, "isochoric_heat_capacity_MJ_per_m3_K": 1.95, "heat_carriers": {"median_free_path_nm": 18, "median_speed_km_per_s": 2.8, "median_lifetime_ps": 6.5, "percent_of_heat_capacity_that_carries_half_the_heat": 1.1}, "frequency_below_which_heat_is_carried_cm-1": {"50%": 62, "90%": 176}, "percent_of_heat_by_frequency_cm-1": {"0 to 25": 14, "25 to 50": 28, "50 to 75": 15, "75 to 100": 14, "100 to 125": 7, "125 to 150": 5, "150 to 175": 5, "175 to 200": 4, "200 to 225": 1, "225 to 250": 2, "over 250": 4}, "percent_of_heat_by_branch": {"1": 33, "2": 16, "3": 22, "4": 5, "5": 7, "6": 2, "7 to 18": 14}, "modes_that_carry_the_most_heat": [{"branch": 1, "at": "q = (1/15, 0, 0)", "equivalent_wavevectors": 6, "frequency_cm-1": 21, "speed_km_per_s": 3.0, "lifetime_ps": 98, "percent_of_heat": 5.0}, {"branch": 3, "at": "q = (1/15, 0, 1/3)", "equivalent_wavevectors": 6, "frequency_cm-1": 43, "speed_km_per_s": 5.4, "lifetime_ps": 34, "percent_of_heat": 4.5}, {"branch": 3, "at": "q = (1/15, 0, 0)", "equivalent_wavevectors": 6, "frequency_cm-1": 37, "speed_km_per_s": 5.5, "lifetime_ps": 24, "percent_of_heat": 4.0}, {"branch": 1, "at": "q = (0, 1/15, 1/3)", "equivalent_wavevectors": 6, "frequency_cm-1": 24, "speed_km_per_s": 2.9, "lifetime_ps": 72, "percent_of_heat": 2.7}, {"branch": 2, "at": "q = (1/15, 0, 0)", "equivalent_wavevectors": 6, "frequency_cm-1": 22, "speed_km_per_s": 3.3, "lifetime_ps": 42, "percent_of_heat": 2.6}, {"branch": 3, "at": "q = (0, 1/15, 1/3)", "equivalent_wavevectors": 6, "frequency_cm-1": 45, "speed_km_per_s": 5.6, "lifetime_ps": 15, "percent_of_heat": 2.1}, {"branch": 2, "at": "q = (0, 1/15, 1/3)", "equivalent_wavevectors": 6, "frequency_cm-1": 26, "speed_km_per_s": 3.3, "lifetime_ps": 34, "percent_of_heat": 1.7}, {"branch": 1, "at": "q = (1/15, 0, 1/3)", "equivalent_wavevectors": 6, "frequency_cm-1": 26, "speed_km_per_s": 3.2, "lifetime_ps": 35, "percent_of_heat": 1.6}], "heat_capacity_weighted_anharmonic_linewidth_percent_of_frequency": 3.3, "that_linewidth_without_four_phonon_scattering_percent": 2.0, "cubic_forces_at_classical_thermal_displacements_percent_of_harmonic": 28, "four_phonon_percent_of_heat_carrying_phonons_scattering": 11, "tunnelling_percent_of_conductivity": 4}, "ground_state": {"method": "r²SCAN", "program": "dft", "energy_above_hull_meV_per_atom": 56, "magnetic_order": "none"}, "notes_on_the_results": {"notes": ["The conductivity would be 15% higher without four-phonon scattering, and 3% lower in the relaxation-time approximation.", "Our own correction for the longest sound waves, which phono3py's mesh samples poorly, gives 12% of the conductivity.", "The grains' walls are taken to scatter every phonon. The conductivity in grains includes 0.15 W/(m K) of tunnelling, which was calculated again with the walls' scattering added to the modes' widths. The values by axis within one grain include tunnelling.", "Tunnelling isn't calculated again for the mean values without four-phonon scattering and with one isotope of each element, but is held at 0.15 W/(m K).", "By the fitted force constants, the lowest optical mode at Γ is 88 cm⁻¹, moving the atoms mostly perpendicular to c, with 93% of its kinetic energy on Sr; and the lowest mode of the waves that double the cell, at q = (0, 0, 3/2), is 56 cm⁻¹, moving the atoms mostly perpendicular to c, with 84% of its kinetic energy on Sr and 16% on F. A mode can be low because its atoms are heavy, so these shares needn't show which atom is held most loosely.", "A separate calculation of its harmonic spectrum, by frozen waves, found no imaginary mode at its own wavevectors."]}, "run_times": {"this_property": ["Drawing of randomly displaced supercells: 1 s on 4 vCPUs (AMD EPYC).", "r²SCAN single point, 122 runs: from 10 s (18 atoms, 16 k-points) to 32 s (30 atoms, 12 k-points) on 4 vCPUs (Intel Xeon), summing to 40 min.", "r²SCAN single point, 6 runs: from 5 s (18 atoms, 48 k-points) to 24 s (30 atoms, 36 k-points) on 16 vCPUs, summing to 70 s.", "r²SCAN DFPT permittivity and Born charges with their ground state (6 atoms, 121 k-points, 800-point k-mesh for the density and further k-points of its own for the field's response): 2.0 min on 4 vCPUs (Intel Xeon).", "phono3py and FourPhonon, phonon Boltzmann transport with three-phonon scattering and randomly sampled four-phonon processes, after a fit of force constants to given forces (6 atoms, 2,025 three-phonon q-points): 2.9 min on 16 vCPUs (AMD EPYC).", "Together these used 3.9 vCPU-hours."]}}